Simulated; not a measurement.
{"formula": "Ti2Mn2Ir2GeSi", "space_group": "P-4m2", "property": "Mössbauer parameters", "of": {"nucleus": "193Ir"}, "method": {"name": "r²SCAN", "program": "dft", "known_error": "These runs use's own PAW data, which differ from the ground state's."}, "notes": ["Spin–orbit coupling is left out, which can move the gradients at and beside Ir. In our tests it moved some heavy elements' by next to nothing, and Bi's in Bi₂Se₃ by over half.", "The remaining notes are on the crystal's structure and ground state.", "In an intermetallic compound, boride, carbide or silicide of a transition metal, the gap in r²SCAN can be too wide as well as too narrow."], "structure": {"cell": {"a": 4.188, "c": 5.93}, "sites": [["Ti", "1a", 0, 0, 0], ["Ti", "1c", 0.5, 0.5, 0.5], ["Mn", "2g", 0, 0.5, 0.2525], ["Ir", "2g", 0, 0.5, 0.7441], ["Ge", "1b", 0.5, 0.5, 0], ["Si", "1d", 0, 0, 0.5]], "relaxed_in": "r²SCAN", "starting_structure": "a calculated one from the Open Quantum Materials Database"}, "values": {"sites": {"Ir": {"isomer_shift_mm_per_s": 0.4, "quadrupole_splitting_mm_per_s": -0.48, "Vzz_1e21_V_per_m2": -2.89, "asymmetry": 0.74, "Vzz_axis": "at right angles to c"}}}, "ground_state": {"method": "r²SCAN", "program": "dft", "energy_above_hull_meV_per_atom": 131, "magnetic_order": "none"}, "notes_on_the_results": {"notes": ["The parameters are for atoms at rest. Velocities are for the γ ray of 73 keV. The splitting has the sign of eQVzz, for the ground level's tabulated quadrupole moment Q of +751 mb (Stone, IAEA, INDC(NDS)-0833, 2021).", "By Löwdin's projections in the DFT code, Ir's d orbitals hold 8.05 electrons, and dxy + dx²−y² − (dxz + dyz)/2 − dz² is +0.01, with z along the axis of Vzz. These counts move charge from anions to cations, so they compare only between sites with like neighbours, and to about 0.03 electron. A positive imbalance makes Vzz more positive, but uneven p orbitals, which aren't counted, often outweigh it.", "The isomer shift is against Ir metal, from the density at the nucleus by a straight line that is fitted to the measured shifts of 7 sites. So few sites make the known error itself unsure, and five of them are complex ions, which we calculated in salts of our own choice."]}, "run_times": {"this_property": ["r²SCAN single point with electric field gradients (8 atoms, 392 k-points): 33 s on 4 vCPUs (Intel Xeon).", "r²SCAN single point (8 atoms, 392 k-points): 18 s on 4 vCPUs (AMD EPYC).", "Together these used 3.4 vCPU-minutes."]}}